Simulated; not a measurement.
{"formula": "La2Pd3P4", "space_group": "P-4m2", "property": "relaxed structure and formation energy", "method": {"name": "r²SCAN", "program": "dft", "known_error": "On compounds other than oxides and halides in our tests, it missed measured formation enthalpies by 0.06 eV per atom and volumes by 1.6% on average. Its competing phases and elements may have used any of our builds. Put on one zero, their energies agreed within 0.13 meV per atom in nine of ten, but about one magnetic run in fifty ended in another state."}, "notes": ["A learned potential took the relaxation's first steps, and DFT finished it. No distortion of lower symmetry was looked for, except any that an order of spins or orbitals brings, so the crystal may be unstable against one.", "The hull is built from a list of measured and predicted phases of these elements, in the same method. Most of those were relaxed by a learned potential and then loosely by DFT, which in a few left the potential's cell as it was.", "In our tests the cohesive energies of 22 transition metals missed by 0.4 eV per atom on average, and a compound carries its elements' errors in proportion.", "The states at the Fermi level are averaged over about 0.1 eV.", "A label such as Pd1 counts that element's sites, in the structure's order.", "The formation energy is relative to double hcp La, fcc Pd (ferromagnetic in r²SCAN, unlike the real metal; the moments lower that metal by about 10 meV per Pd atom) and black P (measured enthalpies usually start from red P or else from white P, which lies higher).", "Our list of phases has no other structure of this formula, so none was compared."], "values": {"formation_energy_eV_per_atom": -1.135, "energy_above_hull_meV_per_atom": 9, "cohesive_energy_eV_per_atom": 4.88, "band_gap_eV": 0.0, "states_at_fermi_level_per_eV_per_atom": 0.34, "unenhanced_sommerfeld_coefficient_mJ_per_K2_per_mol_of_atoms": 0.8, "density_g_per_cm3": 7.01, "volume_Å3_per_atom": 18.97, "magnetic_order": "none", "dimensions_of_bonding": 3, "is_polar": false, "nearest_neighbours_Å": {"P–P": 2.23, "Pd–P": 2.47, "La–Pd": 3.09}, "neighbours": {"La": "6 Pd (2 at 3.09 and 4 at 3.32 Å) and 9 P (4 at 3.12, 4 at 3.22 and 1 at 3.58 Å) [1 more P at 3.89 Å]", "Pd1": "4 P at 2.48 Å, 4 Pd at 2.97 Å and 4 La at 3.32 Å [PdP₄ tetrahedron, angles 106 to 116°]", "Pd2": "4 P at 2.48 Å, 4 Pd at 2.97 Å and 4 La at 3.32 Å [PdP₄ tetrahedron, angles 106 to 116°]", "Pd3": "4 P at 2.47 Å and 4 La at 3.09 Å [PdP₄ tetrahedron, angles 106 to 116°]", "P1": "1 P at 2.23 Å, 2 Pd at 2.47 Å and 5 La (4 at 3.12 and 1 at 3.58 Å)", "P2": "1 P at 2.23 Å, 4 Pd at 2.48 Å and 4 La at 3.22 Å"}, "lowest_mixture_of_other_formulas": [{"formula": "La2Pd4P3", "space_group": "I-4m2", "share_of_atoms": 0.571, "formation_energy_eV_per_atom": -1.188, "structure_is_by_analogy": true}, {"formula": "PdP2", "space_group": "C2/c", "share_of_atoms": 0.238, "formation_energy_eV_per_atom": -0.497, "structure_is_from": "the Materials Project"}, {"formula": "LaP", "space_group": "Fm-3m", "share_of_atoms": 0.191, "formation_energy_eV_per_atom": -1.823, "structure_is_from": "the Materials Project"}], "energy_above_that_mixture_meV_per_atom": 9}, "structure": {"cell": {"a": 4.194, "c": 9.705}, "sites": [["La", "2g", 0, 0.5, 0.2657], ["Pd", "1a", 0, 0, 0], ["Pd", "1b", 0.5, 0.5, 0], ["Pd", "1c", 0.5, 0.5, 0.5], ["P", "2g", 0, 0.5, 0.635], ["P", "2g", 0, 0.5, 0.8645]], "relaxed_in": "r²SCAN", "before_relaxation": {"source": "a calculated one, made by putting other elements into a structure from the Materials Project or the Crystallography Open Database and relaxing it with the learned potential PET-OMat", "space_group": "P-4m2", "cell": {"a": 4.191, "c": 9.774}, "sites": [["La", "2g", 0, 0.5, 0.263], ["Pd", "1a", 0, 0, 0], ["Pd", "1b", 0.5, 0.5, 0], ["Pd", "1c", 0.5, 0.5, 0.5], ["P", "2g", 0, 0.5, 0.6339], ["P", "2g", 0, 0.5, 0.8636]]}}, "notes_on_the_results": {"notes": ["Through its 9 P, La shares faces with 4 La and 2 Pd, edges with 8 La and 4 Pd, and corners with 12 Pd. Through their 4 P, Pd1 and Pd2 each share edges with 4 La and 4 Pd, and corners with 8 La and 4 Pd (Pd–P–Pd 116°). Through its 4 P, Pd3 shares faces with 4 La, and corners with 8 La and 4 Pd (Pd–P–Pd 116°).", "The relaxed crystal is itself among the listed phases, one built by analogy with a form of Pr₂Ni₃P₄.", "No lower state came from starting with parallel or opposed spins."]}, "run_times": {"relaxation_and_ground_state": ["r²SCAN single point, 10 runs: from 10 s (9 atoms, 216 k-points, light settings) to 38 s (18 atoms, 98 k-points, spin-polarised, light settings) on 4 vCPUs (AMD EPYC), summing to 3.1 min.", "r²SCAN single point, 2 runs (18 atoms, spin-polarised, light settings): 19 s (108 k-points) and 30 s (128 k-points) on 16 vCPUs (AMD EPYC).", "r²SCAN relaxation (9 atoms, 256 k-points, 5 steps): 22 s on 4 vCPUs (AMD EPYC).", "r²SCAN single point with band energies (9 atoms, 256 k-points, bands at 144 k-points): 9 s on 16 vCPUs (AMD EPYC).", "Together these used 29 vCPU-minutes."]}}